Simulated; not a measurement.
{"step": "ScCl3* + Si* → ScCl2* + SiCl*", "face": "ScSi(010)", "about": "Part of a network of reactions for the thermal atomic layer deposition of ScSi on itself. The slab was cut from the crystal at rev-vdW-DF2's lattice (a = 3.975, b = 9.870, c = 3.658 Å), and is 7.6 Å thick, with its lowest 50% of atoms held and Sc and Si outermost. In rev-vdW-DF2 it had the lowest surface energy of 26 endings of 9 low-index faces that aren't polar, each in its smallest cell, at chemical potentials midway between those of the film's equilibria with its two neighbouring solids. In rev-vdW-DF2's tests of this slab with Cl, CO and an adatom, a finer k-mesh than the energies' moved an energy of adsorption by up to 0.01 eV (0.6%), a wider cell (where the site was the same) by 0.007 eV (0.3%), and more held layers by 0.02 eV (1.1%), where the percentages are of those energies' mean size. Its low work function can bring the program's warning of density in the vacuum, but 7.5 Å more vacuum moved the energies of HN(CH₃)₂, CH₃ and Br by at most 0.001 eV (0.1% of their binding).", "method": "Plane-wave PAW DFT in our DFT code. rev-vdW-DF2 made the structures and vibrations, from starts that learned potentials proposed, and r²SCAN+rVV10, optB88-vdW and RPBE are single points on those structures. optB88-vdW is close kin to rev-vdW-DF2, so their agreement shows little, and RPBE has no dispersion, so it binds large fragments too weakly. A star marks what is adsorbed. Each fragment is alone in its cell on a clean face, where a film that grows is crowded and rough. Energies are electronic, with no zero-point energy unless they say so. The slab is Sc32Si32, with its lowest 32 atoms held, in a cell of 1.16 nm² by 22.5 Å, with a dipole correction. Its k-mesh is 2×2 shifted for structures and 3×3 for energies, which are extrapolated from a Gaussian smearing of 0.2 eV. Each energy had a search for lower electronic states. rev-vdW-DF2's also tested for a magnet, and the other methods have spin only where it found one. Wavenumbers are with the slab held still, so by the reduced mass the stretch of a bond to one of its atoms is too low, by up to about half where that atom is much the lighter. Reactants and products are each at their lowest found, and apart, from runs that aren't among those timed here. For a metal complex that any cycle doses, a whole silane, H2, O2, O3 and N2O, that is only among the forms in which it lands from the gas. Atoms count as bonded within 1.22 times the sum of their covalent radii plus 0.1 Å, and hollows of different stacking aren't told apart.", "search": "The learned potential PET-MAD began 36 scans and 80 guesses with the bonds half made, and refined the lowest. Another learned potential climbed from 32 copies of the lowest tops. DFT tried 2 of the lowest paths, and a lower one may exist. Moves between sites and conformers are taken to be faster than the step. One calculator jumped between all these structures, which is the likely cause of any warning on its trajectory's energy.", "known_errors": ["Against 15 barriers of small molecules on Ru, Rh, Ir and NiAl, derived from measurements (three are those of functionals that match molecular beams, one of them RPBE), the mean absolute error was 0.41 eV (46% of the mean size) in rev-vdW-DF2, 0.50 (55%) in r²SCAN+rVV10, 0.35 (39%) in optB88-vdW and 0.16 (18%) in RPBE. On average rev-vdW-DF2 put the 7 from the gas 0.56 eV (77%) too low, the 5 splittings on the surface 0.29 eV (31%) too low and the 3 recombinations 0.28 eV (22%) too high. In rev-vdW-DF2, 29 differences between them of over 0.2 eV (0.87 on average) were 58% off, and 86% had the right sign. So rev-vdW-DF2 missed our pass mark (0.2 eV and 25%, with differences under 50% off and 85% right in sign). RPBE met it. Trends between faces are barely tested. No measured case had a halogen, a precursor or a large ligand, or was on Mo or a silicide.", "In all 26 whole reactions that were checked against tabulated enthalpies (of metal halides, carbonyls and RuO₄), all four methods put the way from the gaseous precursor to the film too far uphill, by a mean 1.6 to 1.9 eV a molecule (47% to 57% of the mean size). Their spread doesn't show this error, and how it's shared among the steps is unknown.", "A random 162 steps were searched again on PET-MAD alone, about three times as hard and from another seed. In rev-vdW-DF2 its top was over 0.1 eV lower (about 14% of a typical barrier) in 24, and that much higher in 11. Only 10 of the lower ones were converged saddles that lead to the products, and those were at most 0.5 eV lower.", "As a test of the program alone, VASP made r²SCAN+rVV10 single points on the same structures for 1099 steps of smaller fragments without spin. Its barriers differed from our DFT code's by a mean 0.004 eV (0.6% of their mean size), and by at most 0.03."], "outcome": "The top is a saddle that was converged on DFT's forces, with a negative curvature along its mode. DFT relaxations from its two sides gave the structures before and after it. Those could stop at 0.05 eV/Å, so either may be a shelf and no true minimum.", "top_above_the_reactants_eV": {"rev-vdW-DF2": 2.54, "r²SCAN+rVV10": 2.84, "optB88-vdW": 2.59, "RPBE": 2.69, "range": "0.30 eV, 11% of their mean size (0.30 eV without RPBE)"}, "reaction_energy_eV": {"rev-vdW-DF2": 1.8, "r²SCAN+rVV10": 1.94, "optB88-vdW": 1.81, "RPBE": 1.83, "range": "0.14 eV, 8% of their mean size (0.14 eV without RPBE)", "signs": "agree"}, "rates": {"about": "By transition-state theory, at kT/h over the highest in free energy of the top and the two sides, with no tunnelling, diffusion or count of equivalent paths. Where two fragments meet, a constant is per site, and is to be multiplied by both coverages. The adsorbate's atoms vibrate harmonically on a rigid slab, with imaginary modes and those under 50 cm⁻¹ raised to that, which understates the entropy of what is loosely bound.", "°C": [200, 300, 400], "forward": {"rev-vdW-DF2_zero_point_change_to_the_top_eV": -0.02, "rev-vdW-DF2_prefactor_over_the_top_at_300_°C_per_s": "7.6e+12", "log10_rate_constant_per_s": {"rev-vdW-DF2": [-14.0, -9.3, -6.0], "r²SCAN+rVV10": [-17.2, -12.0, -8.2], "optB88-vdW": [-14.5, -9.7, -6.3], "RPBE": [-15.6, -10.6, -7.1], "range": [3.2, 2.7, 2.2], "range_without_RPBE": [3.2, 2.7, 2.2]}}, "backward": {"rev-vdW-DF2_zero_point_change_to_the_top_eV": 0.0, "rev-vdW-DF2_prefactor_over_the_top_at_300_°C_per_s": "1.4e+12", "log10_rate_constant_per_s": {"rev-vdW-DF2": [4.3, 5.7, 6.6], "r²SCAN+rVV10": [2.5, 4.2, 5.4], "optB88-vdW": [3.9, 5.3, 6.3], "RPBE": [2.9, 4.6, 5.7], "range": [1.8, 1.5, 1.2], "range_without_RPBE": [1.8, 1.5, 1.2]}}}, "in_rev-vdW-DF2": {"apart": {"ScCl3*": "Sc to 3 Sc and 1 Si; Cl to 1 Sc (×3)", "Si*": "Si to 4 Sc and 1 Si", "ScCl2*": "Sc to 4 Sc and 1 Si; Cl to 1 Sc (×2)", "SiCl*": "Si to 2 Sc and 1 Si; Cl to 2 Sc"}, "along_the_path": {"before": {"eV_against_the_top_on_the_structures_mesh": -2.14, "parting_Sc1–Cl2_Å": 2.44, "forming_Cl2–Si5_Å": 4.98, "bonded": "Sc to 4 Sc and 1 Si; Cl to 1 Sc (×3); Si to 4 Sc and 1 Si"}, "top": {"eV_against_the_top_on_the_structures_mesh": 0.0, "parting_Sc1–Cl2_Å": 4.1, "forming_Cl2–Si5_Å": 2.54, "bonded": "Sc to 4 Sc and 1 Si; Cl to 2 Sc; Cl to 1 Sc (×2); Si to 4 Sc and 1 Si"}, "after": {"eV_against_the_top_on_the_structures_mesh": -0.59, "parting_Sc1–Cl2_Å": 4.38, "forming_Cl2–Si5_Å": 2.71, "bonded": "Sc to 4 Sc and 1 Si; Cl to 2 Sc; Cl to 1 Sc (×2); Si to 2 Sc and 1 Si"}}, "at_the_top": {"bonds_to_the_slab_Å": {"Sc1–Si(s)": [2.58], "Sc1–Sc(s)": [3.27, 3.38, 3.47, 3.6], "Cl2–Sc(s)": [2.71, 2.91], "Cl3–Sc(s)": [2.71], "Cl4–Sc(s)": [2.56], "Si5–Si(s)": [2.33], "Si5–Sc(s)": [2.73, 2.79, 3.19, 3.3]}, "own_bonds_Å": {"Sc1–Cl3": 2.37, "Sc1–Cl4": 2.44, "Cl2–Si5": 2.54}, "bader_charge_e": -1.26, "bader_charges_e": {"Sc1": 1.35, "Cl2": -0.77, "Cl3": -0.74, "Cl4": -0.75, "Si5": -0.35}, "work_function_eV": {"clean": 2.93, "with_it": 3.74}, "d_band_centre_of_the_bonded_atoms_when_clean_eV": 1.38, "moment_of_the_cell_μB": 0.49, "largest_move_of_a_slab_atom_Å": 0.28, "wavenumbers_cm-1": "68i 43 60 66 77 86 128 139 171 182 211 217 294 299 346", "structure_Å": "Sc1 0.00 0.00 2.18; Cl2 -1.83 3.67 2.28; Cl3 -0.68 -2.18 2.80; Cl4 2.39 0.13 2.66; Si5 -0.23 5.51 1.58; Si(s) -0.18 -0.12 -0.39; Sc(s) 2.53 -0.15 0.12; Sc(s) -2.88 -0.17 0.03; Sc(s) -0.92 7.88 0.27; Sc(s) -0.48 2.67 0.16; Sc(s) -3.19 5.15 0.18; Si(s) -0.62 5.26 -0.70; Sc(s) 2.02 5.20 0.07"}}, "run_times": ["a search for a fragment's poses with the learned potential PET-MAD (68 atoms): 387 s on 16 vCPUs (Intel Xeon).", "a search for a step's saddles with the learned potential PET-MAD (69 atoms): 2,335 s on 16 vCPUs (AMD EPYC).", "rev-vdW-DF2 search for a saddle and its ends in our DFT code, with the learned potential PET-MAD choosing the steps, 2 runs (69 atoms): 951 to 1,352 s each on 16 vCPUs (AMD EPYC).", "rev-vdW-DF2 relaxation of a slab in our DFT code (64 atoms): 66 s on 16 vCPUs (Intel Xeon).", "rev-vdW-DF2 single point on a slab in our DFT code, with a search for lower electronic states, 3 runs (64 to 69 atoms): 38 to 436 s each on 16 vCPUs (AMD EPYC, Intel Xeon).", "r²SCAN+rVV10 single point on a slab in our DFT code, with a search for lower electronic states, 2 runs (64 to 69 atoms): 267 to 598 s each on 16 vCPUs (Intel Xeon).", "optB88-vdW single point on a slab in our DFT code, with a search for lower electronic states, 2 runs (64 to 69 atoms): 47 to 403 s each on 16 vCPUs (AMD EPYC, Intel Xeon).", "RPBE single point on a slab in our DFT code, with a search for lower electronic states, 2 runs (64 to 69 atoms): 60 to 159 s each on 16 vCPUs (AMD EPYC, Intel Xeon).", "searches for saddles and their ends with a learned potential, and not DFT (69 atoms): 36 s on one shared H100.", "rev-vdW-DF2 force constants of an adsorbate by finite differences in our DFT code (69 atoms): 775 s on 16 vCPUs (AMD EPYC)."]}